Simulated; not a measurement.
{"formula": "CaYMgIn", "space_group": "F-43m", "property": "plasma frequency and Fermi velocity", "method": {"name": "r²SCAN", "program": "The DFT code and BoltzTraP2 26.3.1", "known_error": "In our tests on 28 metals, its plasma frequencies missed the measured ones by 13% in the median and were mostly too high, most of all in the magnets Fe and FeSn, at 1.7 and 2.6 times the measured."}, "notes": ["BoltzTraP2 interpolated the bands from 72 irreducible k-points. The sums over the Fermi surface are at 300 K, without spin–orbit coupling. The plasma frequency is Drude's, unscreened. All electrons are taken to have one mean free path λ, which isn't calculated. Correlations that make electrons heavier are left out."], "values": {"plasma_frequency_eV": 2.97, "rms_fermi_velocity_1e5_m_per_s": 4.61, "resistivity_times_mean_free_path_1e-16_ohm_m2": 27.0}, "structure": {"cell": {"a": 7.615}, "sites": [["Ca", "4a", 0, 0, 0], ["Y", "4b", 0.5, 0.5, 0.5], ["Mg", "4c", 0.25, 0.25, 0.25], ["In", "4d", 0.75, 0.75, 0.75]], "relaxed_in": "r²SCAN", "starting_structure": "a calculated one from the Alexandria database"}, "ground_state": {"method": "r²SCAN", "program": "dft", "energy_above_hull_meV_per_atom": 37, "magnetic_order": "none"}, "notes_on_the_results": {"notes": ["On their own k-mesh, these sums have 0.44 states per eV and atom at the Fermi level."]}, "run_times": {"this_property": ["r²SCAN single point with band energies, 3 runs (4 atoms, 432 k-points): from 8 s (bands at 35 k-points) to 24 s (bands at 320 k-points) on 4 vCPUs (AMD EPYC), summing to 42 s.", "BoltzTraP2, band interpolation and Boltzmann transport, 2 runs (4 atoms, 3 bands): 6 s (35 irreducible k-points) and 6 s (72 irreducible k-points) on 4 vCPUs (AMD EPYC).", "Together these used 3.6 vCPU-minutes."]}}